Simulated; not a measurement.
{"formula": "Ti7Br16", "space_group": "P2_1/c", "property": "orbital make-up of the electronic states", "method": {"name": "r²SCAN+U+rVV10 (U = 1.4 eV on Ti), with Löwdin's projections of the states", "program": "our DFT code", "known_error": "In our tests on eleven compounds of Cr to Ni, VASP's U, which acts on other orbitals than our DFT code's, gave the d states 1 to 9 points more of the valence edge, in one made the lowest empty state another band's, and moved the d states' centre up by up to 0.4 eV and the anion's p down by up to 0.6 in the five where those were compared, while another choice of orbitals often changes a share by 10 to 60% of itself."}, "notes": ["Our DFT code projects the states on free atoms' orbitals, made orthogonal by Löwdin's method, and our own script averages over energy, so counts and shares are approximate.", "A shell's centre is the mean energy of the middle 80% of its filled states, over all its element's atoms, and its marks are the means around their 10% and 90% points. Its count includes its share of the bonds, so a formally empty shell has one too.", "Energies are from the valence-band top, and states are counted down to −17 eV. A shell may have gaps between its marks, so its centre is a mean and needn't be a level. Weight in a distant band can pull a mark far out, and the centre too.", "The U lowers the filled states of the shell that it acts on and raises the empty ones, so these figures depend on its size.", "The shares of the highest filled and the lowest empty state are means over any states that are degenerate with them. Those within 0.3 eV can differ, since a flatter band nearby can outweigh that state.", "The rest of the states lies in shells that aren't named, such as most elements' outer s, or in no orbital, as between the atoms. Most metals' empty p shells aren't projected on, so their neighbours' counts and shares take in part of that weight.", "These states are calculated without spin–orbit coupling, which would split Br 4p.", "The remaining notes are on the crystal's structure and ground state.", "In our tests on five chlorides and bromides, the gap in r²SCAN with a U was up to 1.5 eV too narrow.", "r²SCAN+U+rVV10 can choose the wrong magnetic order, or give one to a crystal that really has none.", "With a U, an order of the d orbitals can distort a crystal far more than it really does."], "caution": "The crystal's structure or ground state is in some doubt; see the notes after the results.", "structure": {"cell": {"a": 7.655, "b": 10.74, "c": 16.974, "beta": 115.61}, "sites": [["Ti", "2a", 0, 0, 0], ["Ti", "4e", 0.1357, 0.2406, 0.3723], ["Ti", "4e", 0.2498, 0.0083, 0.2596], ["Ti", "4e", 0.3767, 0.7454, 0.1255], ["Br", "4e", 0.0009, 0.2492, 0.4957], ["Br", "4e", 0.1156, 0.0041, 0.8695], ["Br", "4e", 0.121, 0.0015, 0.3749], ["Br", "4e", 0.2386, 0.7444, 0.7506], ["Br", "4e", 0.2493, 0.2486, 0.7462], ["Br", "4e", 0.364, 0.5005, 0.6302], ["Br", "4e", 0.3906, 0.5009, 0.1308], ["Br", "4e", 0.4867, 0.2387, 0.9922]], "relaxed_in": "r²SCAN+U+rVV10 (U = 1.4 eV on Ti)", "starting_structure": "a measured one from the Crystallography Open Database"}, "values": {"filled_shells": {"Ti 3d": {"electrons_per_atom": 2.6, "centre_eV": -1.85, "lower_mark_eV": -5.6, "upper_mark_eV": -0.1}, "Br 4p": {"electrons_per_atom": 5.4, "centre_eV": -3.83, "lower_mark_eV": -5.2, "upper_mark_eV": -2.5}}, "shares_within_0.3_eV_of_the_valence_band_top_percent": {"Ti 3d": 88, "Br 4p": 11, "the rest": 2}, "shares_within_0.3_eV_of_the_conduction_band_bottom_percent": {"Ti 3d": 85, "Br 4p": 13, "the rest": 1}, "shares_of_the_highest_filled_state_percent": {"Ti 3d": 86, "Br 4p": 13, "the rest": 1}, "shares_of_the_lowest_empty_state_percent": {"Ti 3d": 85, "Br 4p": 13, "the rest": 1}, "other_spins_edge_below_the_valence_band_top_eV": 0.2, "other_spins_edge_above_the_conduction_band_bottom_eV": 1.16, "top_and_bottom_have_opposite_spins": true}, "ground_state": {"method": "r²SCAN+U+rVV10", "program": "our DFT code", "energy_above_hull_meV_per_atom": 13, "magnetic_order": "ferrimagnetic", "kind_of_order_is_decided_in_this_method": false}, "notes_on_the_results": {"notes": ["The remaining notes are on the crystal's structure and ground state.", "Its volume ends 7% larger than in the measured structure from which it began, which is beyond the usual error.", "The crystal's relaxation began in space group Pnnm with 46 atoms in the primitive cell, and didn't keep that symmetry.", "The magnetic order is undecided, since the lowest states are too close to rank with confidence.", "The gap depends on the order: in r²SCAN+U+rVV10 and on the same k-points, another state, with opposed spins and no net moment, has a gap that is 0.07 eV wider.", "The electrons with a U may settle in several states, and this is the lowest that a search found in this cell."]}, "run_times": {"this_property": ["Our DFT code, r²SCAN+U+rVV10 single point with density of states (46 atoms, 36 k-points, 192-point k-mesh for the density of states, spin-polarised): 18 min on 16 vCPUs (Intel Xeon)."]}}